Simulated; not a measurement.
{"series": "A molecule breaks one of a surface atom's bonds (the proton's relay: none; the surface: Ge(110), with one F on each top Ge atom; the site: 1; the bond: to *GeF (a chain bond); the atom's end groups: F₂; the atom's bonds to the solid: 2; the earlier steps: 1 × F₂)", "what_changes": "the etchant", "about": "These values are gathered from the members' own records, and the series may have further members that aren't given here. A pair of members is compared in the methods that have both. The methods disagree on it if two put it in opposite orders, each by more than any stated margin, and it's otherwise too close to tell if one is within that margin. Signs are counted likewise. A percentage is null where the mean size is within the margin. Agreement between methods doesn't show that they're right.", "quantities": [{"quantity": "the reaction energy, in eV", "methods_and_checks": [{"for": ["Br₂"], "about": "Plane-wave PAW DFT on slabs in the DFT code, with no zero-point terms. A learned potential proposed the structures, r²SCAN+rVV10 converged them, and any other method is a single point on those. Where 17 saddles from the same search were set against experiments, mostly for small molecules on silicon and metals, r²SCAN+rVV10's energy from the gas was off by 0.38 eV on average (70% of their mean size), and too low in 16. Against seven measured activation energies of eliminations from silanes, halodisilanes and germanes in the gas, r²SCAN+rVV10 with zero-point terms was off by 0.18 eV on average (8%), and missed our mark on the changes between like reactions (0.28 eV off, or about 100% of their mean size). On those molecules ωB97M-V (7%) and CCSD(T) (5%) met our marks. The highest step of one atom's removal didn't predict the measured activation energies of eight whole etches of Si and SiO₂, and missed our mark. Three of those, all by halogens or their atoms, had a stage for which no path to a stable product was found, and the other five were off by 0.8 eV on average (about 80%). RPBE has no dispersion term, so can put a state that dispersion binds, as it does a large adsorbed molecule, far too high. The methods' agreement is therefore also counted without it. A value “on a cluster” is a hybrid's on the slab, corrected to the named method on a cluster that is cut from it, and so isn't independent of that hybrid's."}, {"for": ["Cl₂"], "about": "Plane-wave PAW DFT on slabs in the DFT code, with no zero-point terms. A learned potential proposed the structures, r²SCAN+rVV10 converged them, and any other method is a single point on those. Where 17 saddles from the same search were set against experiments, mostly for small molecules on silicon and metals, r²SCAN+rVV10's energy from the gas was off by 0.38 eV on average (70% of their mean size), and too low in 16. Against seven measured activation energies of eliminations from silanes, halodisilanes and germanes in the gas, r²SCAN+rVV10 with zero-point terms was off by 0.18 eV on average (8%), and missed our mark on the changes between like reactions (0.28 eV off, or about 100% of their mean size). On those molecules ωB97M-V (7%) and CCSD(T) (5%) met our marks. The highest step of one atom's removal didn't predict the measured activation energies of eight whole etches of Si and SiO₂, and missed our mark. Three of those, all by halogens or their atoms, had a stage for which no path to a stable product was found, and the other five were off by 0.8 eV on average (about 80%). RPBE has no dispersion term, so can put a state that dispersion binds, as it does a large adsorbed molecule, far too high. The methods' agreement is therefore also counted without it."}], "members": [{"member": "Cl₂", "note": "Its own record lists a doubt. A search for the etchant's first reaction there has a record of its own. Earlier steps pressed their atoms into a tight place, and the value includes the relief of any strain there.", "r²SCAN+rVV10": -2.8, "HSE06-D3(BJ)": -2.57, "rev-vdW-DF2": -2.36, "RPBE": -1.29, "ωB97M-V": -2.9}]}]}